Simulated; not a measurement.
{"formula": "Cs2Zn(N3)4", "space_group": "Pca2_1", "property": "electric field gradients and quadrupole couplings", "method": {"name": "r²SCAN", "program": "dft", "known_error": "In our tests on 74 crystals, 83 quadrupole couplings of various elements lay typically 10% from the measured ones, and within 25% four times in five, though small ones can be far off."}, "notes": ["The gradients are for atoms at rest. Vzz is the tensor's principal value of largest size. A coupling is the size of eQVzz/h, for the isotope's tabulated quadrupole moment Q (Stone, IAEA, INDC(NDS)-0833, 2021). A site's number counts its element's sites in the structure's order.", "The remaining notes are on the crystal's structure and ground state.", "r²SCAN makes azides too stable beside N₂. So an azide can seem stable though the real one would release energy by giving off N₂.", "The gap in r²SCAN is typically 20 to 30% too narrow, by our tests."], "caution": "Some of these results are doubtful; see the notes after them.", "structure": {"cell": {"a": 21.666, "b": 6.842, "c": 7.443}, "sites": [["Cs", "4a", 0.0154, 0.1769, 0], ["Cs", "4a", 0.1953, 0.181, 0.2552], ["Zn", "4a", 0.1309, 0.571, 0.7665], ["N", "4a", 0.0561, 0.2309, 0.413], ["N", "4a", 0.0572, 0.3384, 0.5331], ["N", "4a", 0.056, 0.4481, 0.6571], ["N", "4a", 0.0945, 0.8062, 0.2008], ["N", "4a", 0.1089, 0.6724, 0.1157], ["N", "4a", 0.1073, 0.8576, 0.7381], ["N", "4a", 0.1239, 0.5321, 0.0308], ["N", "4a", 0.1354, 0.0009, 0.775], ["N", "4a", 0.1599, 0.1468, 0.8109], ["N", "4a", 0.2059, 0.5347, 0.6188], ["N", "4a", 0.2286, 0.6801, 0.5581], ["N", "4a", 0.2482, 0.8165, -0.0028]], "relaxed_in": "r²SCAN", "starting_structure": "a measured one from the Crystallography Open Database"}, "values": {"sites": {"Cs1": {"Vzz_1e21_V_per_m2": -2.6, "asymmetry": 0.78, "isotope": "133Cs", "quadrupole_coupling_size_MHz": 0.215, "highest_NQR_line_MHz": 0.043}, "Cs2": {"Vzz_1e21_V_per_m2": 5.18, "asymmetry": 0.38, "isotope": "133Cs", "quadrupole_coupling_size_MHz": 0.429, "highest_NQR_line_MHz": 0.091}, "Zn": {"Vzz_1e21_V_per_m2": -4.21, "asymmetry": 0.93, "isotope": "67Zn", "quadrupole_coupling_size_MHz": 12.4, "highest_NQR_line_MHz": 3.32}, "N1": {"Vzz_1e21_V_per_m2": 2.3, "asymmetry": 0.82, "Vzz_axis": "towards a neighbouring N", "isotope": "14N", "quadrupole_coupling_size_MHz": 1.13, "highest_NQR_line_MHz": 1.08}, "N2": {"Vzz_1e21_V_per_m2": -1.3, "asymmetry": 0.33, "Vzz_axis": "towards a neighbouring N", "isotope": "14N", "quadrupole_coupling_size_MHz": 0.64, "highest_NQR_line_MHz": 0.533}, "N3": {"Vzz_1e21_V_per_m2": 6.19, "asymmetry": 0.16, "Vzz_axis": "towards a neighbouring N", "isotope": "14N", "quadrupole_coupling_size_MHz": 3.06, "highest_NQR_line_MHz": 2.42}, "N4": {"Vzz_1e21_V_per_m2": -2.34, "asymmetry": 0.76, "Vzz_axis": "at 90° to its shortest bond (to N)", "isotope": "14N", "quadrupole_coupling_size_MHz": 1.16, "highest_NQR_line_MHz": 1.09}, "N5": {"Vzz_1e21_V_per_m2": -1.32, "asymmetry": 0.39, "Vzz_axis": "towards a neighbouring N", "isotope": "14N", "quadrupole_coupling_size_MHz": 0.652, "highest_NQR_line_MHz": 0.553}, "N6": {"Vzz_1e21_V_per_m2": 5.89, "asymmetry": 0.14, "Vzz_axis": "towards a neighbouring N", "isotope": "14N", "quadrupole_coupling_size_MHz": 2.91, "highest_NQR_line_MHz": 2.29}, "N7": {"Vzz_1e21_V_per_m2": 6.28, "asymmetry": 0.17, "Vzz_axis": "towards a neighbouring N", "isotope": "14N", "quadrupole_coupling_size_MHz": 3.1, "highest_NQR_line_MHz": 2.46}, "N8": {"Vzz_1e21_V_per_m2": -1.18, "asymmetry": 0.14, "Vzz_axis": "towards a neighbouring N", "isotope": "14N", "quadrupole_coupling_size_MHz": 0.585, "highest_NQR_line_MHz": 0.459}, "N9": {"Vzz_1e21_V_per_m2": 2.71, "asymmetry": 0.51, "Vzz_axis": "towards a neighbouring N", "isotope": "14N", "quadrupole_coupling_size_MHz": 1.34, "highest_NQR_line_MHz": 1.18}, "N10": {"Vzz_1e21_V_per_m2": 6.5, "asymmetry": 0.2, "Vzz_axis": "towards a neighbouring N", "isotope": "14N", "quadrupole_coupling_size_MHz": 3.21, "highest_NQR_line_MHz": 2.57}, "N11": {"Vzz_1e21_V_per_m2": -1.29, "asymmetry": 0.38, "Vzz_axis": "towards a neighbouring N", "isotope": "14N", "quadrupole_coupling_size_MHz": 0.637, "highest_NQR_line_MHz": 0.539}, "N12": {"Vzz_1e21_V_per_m2": -2.22, "asymmetry": 0.57, "Vzz_axis": "at 90° to its shortest bond (to N)", "isotope": "14N", "quadrupole_coupling_size_MHz": 1.1, "highest_NQR_line_MHz": 0.982}}}, "ground_state": {"method": "r²SCAN", "program": "dft", "energy_above_hull_meV_per_atom": 166, "magnetic_order": "none"}, "notes_on_the_results": {"notes": ["By Löwdin's projections, N10's p orbital along the axis of Vzz holds 1.16 electrons, and the two across it 1.43 each on average; N3's p orbital along the axis of Vzz holds 1.17 electrons, and the two across it 1.41 each on average; N7's p orbital along the axis of Vzz holds 1.16 electrons, and the two across it 1.42 each on average. These counts move charge from anions to cations, so they compare only between sites with like neighbours, and to about 0.03 electron. In our tests such counts followed large changes of a gradient, but not always those of about 10%.", "Where the asymmetry is near 1, Vzz's sign and axis say little."]}, "run_times": {"this_property": ["r²SCAN single point with electric field gradients (60 atoms, 40 k-points): 60 s on 16 vCPUs (AMD EPYC).", "r²SCAN single point (60 atoms, 40 k-points): 1.7 min on 16 vCPUs (AMD EPYC).", "Together these used 43 vCPU-minutes."]}}